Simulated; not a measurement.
{"fragment": "SiHN(C(CH3)(NCH3))(CH3)", "formula": "SiC4H10N2", "face": "NiSi(010)", "about": "Part of a network of reactions for the thermal atomic layer deposition of NiSi on itself. The slab was cut from the crystal at rev-vdW-DF2's lattice (a = 5.156, b = 3.364, c = 5.600 Å), and is 6.7 Å thick, with its lowest 40% of atoms held and Ni and Si outermost. In rev-vdW-DF2 its surface energy is 16% above that of the lowest face that was tried, (111), at chemical potentials midway between those of the film's equilibria with its two neighbouring solids. In rev-vdW-DF2's tests of this slab with Cl, CO and an adatom, a finer k-mesh than the energies' moved an energy of adsorption by up to 0.01 eV (0.9%), a wider cell (where the site was the same) by 0.05 eV (3.9%), and more held layers by 0.03 eV (2.3%), where the percentages are of those energies' mean size. Large adsorbates in the wide cell also shift the top atoms sideways, by up to 0.5 Å, which those tests don't cover. ", "method": "Plane-wave PAW DFT. rev-vdW-DF2 made the structures and vibrations, from starts that learned potentials proposed, and r²SCAN+rVV10, optB88-vdW and RPBE are single points on those structures. optB88-vdW is close kin to rev-vdW-DF2, so their agreement shows little, and RPBE has no dispersion, so it binds large fragments too weakly. A star marks what is adsorbed. Each fragment is alone in its cell on a clean face, where a film that grows is crowded and rough. Energies are electronic, with no zero-point energy unless they say so. The slab is Ni40Si40, with its lowest 32 atoms held, in a cell of 1.16 nm² by 25 Å, with a dipole correction. Its k-mesh is 2×2 shifted for structures and 3×3 shifted for energies, which are extrapolated from a Gaussian smearing of 0.2 eV. Each energy had a search for lower electronic states. rev-vdW-DF2's also tested for a magnet, and the other methods have spin only where it found one. Free molecules and solids were relaxed in rev-vdW-DF2 too, in cells and meshes of their own, and each method has one cutoff for them and the slab. Atoms count as bonded within 1.22 times the sum of their covalent radii plus 0.1 Å, and hollows of different stacking aren't told apart. Wavenumbers are with the slab held still, so by the reduced mass the stretch of a bond to one of its atoms is too low, by up to about half where that atom is much the lighter.", "search": "The learned potential PET-MAD relaxed 112 starts, which were made by docking it at random sites. It then tried 96 changes to the lowest. Another learned potential relaxed 144 more starts. DFT relaxed 5 of the proposed structures.", "known_errors": ["Against 9 binding energies of H, O and small molecules on Ru, Rh and Ir, derived from measurements, the mean absolute error was 0.33 eV (29% of the mean size) in rev-vdW-DF2, 0.49 (43%) in r²SCAN+rVV10, 0.33 (29%) in optB88-vdW and 0.29 (25%) in RPBE. In rev-vdW-DF2, all of them were too strong. RPBE's error is mostly that of NH₃ and two alkanes, which it binds too weakly or not at all. In rev-vdW-DF2, 7 differences between them of over 0.2 eV (0.61 on average) were 25% off, and 100% had the right sign. So rev-vdW-DF2 missed our pass mark (0.2 eV and 25%, with differences under 50% off and 85% right in sign). Trends between faces are barely tested. No measured case had a halogen, a precursor or a large ligand, or was on Mo or a compound.", "A random 75 early fragments were searched again, about three times as hard and from another seed. In rev-vdW-DF2 that found a state over 0.1 eV lower (3% of a mean formation energy) in 6 of them, by at most 0.8 eV. The larger ones among them had had about 50 to 65 starts on PET-MAD, where later ones have 112."], "first_starts_that_became_something_else_on_PET-MAD": {"[CH3][N]1[SiH]2[N]([CH3])[C]12[CH3]*": 5, "Me-amd* + SiH*": 5, "SiN(C(CH3)(NCH3))(CH3)* + H*": 5, "cyclo[C(CH3)N(CH3)SiHN(CH3)]*": 3, "others": 2}, "formation_energy_eV": {"reaction": "4 CH4(g) + 2 NH3(g) + SiH4(g) → SiHN(C(CH3)(NCH3))(CH3)* + 8 H2(g)", "rev-vdW-DF2": 1.91, "r²SCAN+rVV10": 2.13, "optB88-vdW": 1.9, "RPBE": 4.64, "range": "2.74 eV, 104% of their mean size (0.23 eV without RPBE)", "signs": "agree"}, "in_rev-vdW-DF2": {"bonded": "N to 1 Si; C to 1 Si; N to 1 Ni; Si to 2 Ni and 1 Si", "bonds_to_the_slab_Å": {"N5–Si(s)": [1.78], "C6–Si(s)": [2.02], "N11–Ni(s)": [2.12], "Si16–Ni(s)": [2.25, 2.73], "Si16–Si(s)": [2.27]}, "own_bonds_Å": {"C1–N5": 1.46, "N5–C6": 1.45, "C6–C7": 1.53, "C6–N11": 1.53, "N11–C12": 1.49, "N11–Si16": 1.79, "Si16–H17": 1.5}, "bader_charge_e": -1.13, "bader_charges_e": {"C1": 0.34, "N5": -1.4, "C6": 0.05, "C7": 0.01, "N11": -1.34, "C12": 0.28, "Si16": 1.45}, "work_function_eV": {"clean": 5.01, "with_it": 4.09}, "d_band_centre_of_the_bonded_atoms_when_clean_eV": -1.77, "largest_move_of_a_slab_atom_Å": 0.22, "poses_and_their_eV_above_it_on_the_structures_mesh": [["N to 1 Si; C to 1 Si; N to 1 Ni; Si to 2 Ni and 1 Si", 0.0], ["N to 1 Ni and 1 Si; C to 1 Si; Si to 1 Ni and 2 Si", 0.01], ["N to 1 Ni and 1 Si; C to 1 Si; Si to 1 Ni and 2 Si", 0.04], ["N to 1 Ni and 1 Si; C to 1 Si; N to 1 Si; Si to 1 Ni and 2 Si", 0.11], ["N to 1 Si (×2); C to 1 Ni and 1 Si; Si to 2 Ni and 1 Si", 0.21]], "structure_Å": "C1 0.00 0.00 2.57; H2 0.58 0.18 3.49; H3 0.24 -1.02 2.23; H4 -1.07 0.02 2.82; N5 0.32 0.94 1.50; C6 0.26 2.37 1.73; C7 -0.56 2.78 2.94; H8 -0.58 3.88 3.02; H9 -0.17 2.37 3.89; H10 -1.60 2.44 2.82; N11 1.72 2.83 1.85; C12 2.44 2.20 2.98; H13 3.48 2.57 2.99; H14 1.98 2.43 3.95; H15 2.49 1.11 2.83; Si16 2.18 4.55 1.63; H17 2.64 5.07 2.96; Si(s) 1.27 0.61 0.03; Si(s) -0.66 3.10 0.09; Ni(s) 2.81 2.38 0.09; Si(s) 1.15 5.81 0.06; Ni(s) 3.52 4.85 -0.15"}, "run_times": ["a search for a fragment's poses with the learned potential PET-MAD (97 atoms): 587 s on 16 vCPUs (AMD EPYC).", "relaxations with a learned potential, and not DFT (97 atoms): 44 s on one shared H100.", "rev-vdW-DF2 relaxation of a slab, 6 runs (80 to 97 atoms): 40 to 662 s each on 16 vCPUs (AMD EPYC, Intel Xeon).", "rev-vdW-DF2 single point on a slab, with a search for lower electronic states, 4 runs (80 to 97 atoms): 38 to 545 s each on 16 vCPUs (AMD EPYC, Intel Xeon).", "r²SCAN+rVV10 single point on a slab, with a search for lower electronic states, 2 runs (80 to 97 atoms): 296 to 477 s each on 16 vCPUs (Intel Xeon).", "optB88-vdW single point on a slab, with a search for lower electronic states, 2 runs (80 to 97 atoms): 35 to 44 s each on 16 vCPUs (AMD EPYC).", "RPBE single point on a slab, with a search for lower electronic states, 2 runs (80 to 97 atoms): 28 to 61 s each on 16 vCPUs (AMD EPYC).", "rev-vdW-DF2 force constants of an adsorbate by finite differences in the DFT code, 3 runs (97 atoms): 707 to 739 s each on 16 vCPUs (AMD EPYC, Intel Xeon)."]}